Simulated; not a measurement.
{"formula": "UPdSn", "space_group": "P6_3/mmc", "property": "surface energy and work function", "of": {"face": "(0 0 0 1)", "termination": "half a plane of U, with PdSn at 1.48 Å beneath it as cut"}, "method": {"name": "r²SCAN on a slab", "program": "dft", "known_error": "In our r²SCAN tests on four faces of Fe and Ni, work functions were 0.25 to 1.0 eV too low, and Fe's mean surface energy matched measurement; other magnets' are untested."}, "notes": ["The slab was started in the crystal's magnetic order, and no other was tried at the face.", "Its f electrons can settle in other orbitals than the crystal's, which isn't checked directly. In our tests that moved a metal's surface energy by about 0.1 J/m², and made an oxide's far too high.", "The surface stress is rough: in our test on one face of a metal, it went from 0.8 to 1.9 N/m with the mesh and the thickness.", "The moments are sizes, for each element's outermost atoms, however deep those lie. Each is within a sphere whose radius is about 0.4 of its atom's shortest bond, so a change in that bond at the face changes the value by that alone.", "The cut leaves half of one plane on each side, and a face that ends in a whole plane can have very different values.", "The cut breaks 14.1 U–Pd (3.21 to 3.22 Å), 14.1 U–Sn (3.21 to 3.22 Å), 9.4 Pd–Sn (2.96 Å) and 4.7 U–U (2.96 Å) bonds per nm², for the two new faces together.", "The slab is bare and stoichiometric. A learned potential (PET-OMat) chose its cut and starting positions, from which r²SCAN relaxed it. A reconstruction may have been missed, and no other thickness was tried.", "The values leave out spin–orbit coupling.", "The remaining notes are on the crystal's structure and ground state.", "A partly filled 5f shell has several states in r²SCAN, and a calculation can end in one that is up to 0.1 eV per atom above the lowest, with another gap and another ranking of the magnetic orders. In our tests, r²SCAN's volumes for metals with moments on uranium ran from 4% too small to 7% too large.", "DFT can miss strong correlation in the 5f bands of uranium, so the real states at the Fermi level may be quite different.", "r²SCAN can give a metal moments that are too large, or that the real one lacks, and can choose the wrong order."], "caution": "The crystal's structure or ground state is in some doubt; see the notes after the results.", "structure": {"cell": {"a": 4.948, "c": 5.916}, "sites": [["U", "2a", 0, 0, 0], ["Pd", "2c", "1/3", "2/3", 0.25], ["Sn", "2d", "1/3", "2/3", 0.75]], "relaxed_in": "r²SCAN", "starting_structure": "a calculated one from the Materials Project", "slab": {"atoms": 24, "thickness_A": 11.8, "surface_cell": {"a": 4.95, "b": 8.57, "gamma": 90.0}}}, "values": {"surface_energy_J_per_m2": 1.15, "work_function_eV": 2.96, "tensile_surface_stress_averaged_over_directions_N_per_m": 1.8, "outer_atoms_move_out_from_slab_middle_A": {"U": -0.04}, "moment_within_spheres_of_topmost_atoms_μB": {"U": 2.83}, "their_moment_within_spheres_in_the_crystal_μB": {"U": 2.49}}, "ground_state": {"method": "r²SCAN", "program": "dft", "energy_above_hull_meV_per_atom": 0, "magnetic_order": "antiferromagnetic"}, "notes_on_the_results": {"notes": ["Another cut of this face gives 1.29 J/m², as the mean of its two sides.", "The remaining notes are on the crystal's structure and ground state.", "The ground state's moments on uranium are the spins alone, without the orbital moments that spin–orbit coupling brings. The real moments on uranium, and their order, may be quite different, and in many such metals they vanish."]}, "run_times": {"this_property": ["The learned potential PET-OMat, first guess at the structure, which DFT may not use (12 atoms): 8 s on 4 vCPUs (Intel Xeon).", "The learned potential PET-OMat, screening and relaxations of candidate slabs, 3 runs (at most 96 atoms): from 40 s (1 face) to 3.8 min (13 faces) on 16 vCPUs (AMD EPYC), summing to 5.2 min.", "r²SCAN relaxation in a fixed cell, 4 runs (spin-polarised, cell with vacuum): from 2.2 min (24 atoms, 56 k-points, 4 steps) to 7.1 min (24 atoms, 40 k-points, 9 steps) on 16 vCPUs (AMD EPYC), summing to 15 min.", "r²SCAN single point, 7 runs (spin-polarised): from 47 s (12 atoms, 847 k-points) to 4.0 min (36 atoms, 70 k-points, cell with vacuum) on 16 vCPUs, summing to 16 min.", "Together these used 9.6 vCPU-hours.", "These runs were for 4 cuts of its faces together."]}}